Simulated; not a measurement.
{"formula": "NiScAlO4", "space_group": "Imma", "property": "band gap and magnetic moments under pressure", "method": {"name": "r²SCAN+U (U = 2.4 eV on Ni), from cells of slightly less and more volume with the shape and atoms relaxed, at 0 K", "program": "dft", "known_error": "In our tests of r²SCAN on nine mostly stiff crystals without moments, the gap's dE/d ln V was on average 1.0 eV from the measured one and its dE/dP 7 meV per GPa, though a soft crystal's error per GPa can be many times that, and those tests say nothing of a magnet's slopes."}, "notes": ["The remaining notes are on the crystal's structure and ground state.", "In our tests on oxides of divalent Mn or Ni, the gap in r²SCAN with a U was mostly too narrow, by up to 1.8 eV.", "r²SCAN+U can choose the wrong magnetic order, or give one to a crystal that really has none."], "caution": "Some of these results are doubtful; see the notes after them.", "structure": {"cell": {"a": 5.846, "b": 6.02, "c": 8.288}, "sites": [["Ni", "4c", 0.25, 0.25, 0.25], ["Sc", "4a", 0, 0, 0], ["Al", "4e", 0, 0.25, 0.626], ["O", "8h", 0, 0.0015, 0.7474], ["O", "8i", 0.2487, 0.25, 0.999]], "relaxed_in": "r²SCAN+U (U = 2.4 eV on Ni)", "starting_structure": "a calculated one from the Alexandria database"}, "values": {"gap_slope_with_pressure_meV_per_GPa": 4.9, "gap_slope_with_log_volume_eV": -0.99, "least_direct_gap_slope_with_log_volume_eV": -1.01, "log_moment_slope_with_log_volume": 0.01, "hydrostatic_bulk_modulus_GPa": 201}, "ground_state": {"method": "r²SCAN+U", "program": "dft", "energy_above_hull_meV_per_atom": 55, "band_gap_eV": 3.65, "magnetic_order": "antiferromagnetic"}, "notes_on_the_results": {"notes": ["With 2% less and more volume (steps of 0.02 in ln V), and the shape and atoms relaxed, in the same magnetic order, the pressure changes by +4.18 and −3.85 GPa, which is a bulk modulus of 201 GPa. Each 1% of volume changes a by 0.34%, b by 0.31% and c by 0.35%.", "The r²SCAN+U gap changes by +17 meV when squeezed and by −23 meV when stretched, so dE/d ln V is −0.99 eV and dE/dP is 4.9 meV per GPa.", "The gap stays direct, so the least direct gap has nearly the same slope.", "The integral of the spin density's size, which is 0.29 μB per atom, changes by −0.03% when squeezed and by +0.02% when stretched, so d ln m/d ln V is 0.01.", "A slope of under 1 eV in the volume is within the method's error, so even its sign is unsure."]}, "run_times": {"this_property": ["r²SCAN+U relaxation in a fixed cell, 6 runs (28 atoms, 144 k-points, spin-polarised): from 30 s (1 step) to 60 s (5 steps) on 16 vCPUs (AMD EPYC), summing to 4.2 min.", "r²SCAN+U single point with band energies, 3 runs (28 atoms, 144 k-points, bands at 47 k-points, spin-polarised): 25 to 29 s each on 16 vCPUs (AMD EPYC), summing to 80 s.", "Together these used 88 vCPU-minutes."]}}